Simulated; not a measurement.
{"formula": "KHg2ScCl8", "space_group": "P-1", "property": "Bader charges", "method": {"name": "r²SCAN+rVV10, with Bader's analysis of the density", "program": "our DFT code", "known_error": "In our tests on over 100 crystals, our DFT code's and VASP's mean charges of an element differed by 0.01 e in the median, and by about 0.3 e at most, in perchlorates, where our DFT code's match a calculation with all the electrons."}, "notes": ["Sites are numbered by element in the order of the structure's list, and are given only where an element's atoms differ by 0.05 e or more.", "A Bader charge is not an oxidation state: in a salt it's usually smaller, and in an alloy it also counts how the atoms share the space.", "Our own script averages the atoms' charges, and gives any maximum of the density on a bond between two like atoms of a non-metal or metalloid to those atoms.", "The values leave out spin–orbit coupling.", "The remaining notes are on the crystal's structure and ground state.", "The gap of a halide in r²SCAN+rVV10 is typically 25 to 35% too narrow, by our tests."], "structure": {"cell": {"a": 6.399, "b": 6.361, "c": 8.428, "alpha": 73.62, "beta": 84.49, "gamma": 89.56}, "sites": [["K", "1a", 0, 0, 0], ["Hg", "2i", 0.4791, 0.4581, 0.2482], ["Sc", "1b", 0, 0, 0.5], ["Cl", "2i", 0.1064, 0.7218, 0.7486], ["Cl", "2i", 0.1851, 0.8038, 0.3227], ["Cl", "2i", 0.3344, 0.2261, 0.5076], ["Cl", "2i", 0.4104, 0.2522, 0.9904]], "relaxed_in": "r²SCAN+rVV10", "starting_structure": "a calculated one from the Alexandria database"}, "values": {"mean_charges_e": {"K": 0.87, "Hg": 0.94, "Sc": 2.02, "Cl": -0.59}, "charges_of_unlike_sites_e": {"Cl1": -0.69, "Cl2": -0.7, "Cl3": -0.51, "Cl4": -0.48}, "mean_basin_volumes_Å3": {"K": 21.4, "Hg": 23.0, "Sc": 9.7, "Cl": 31.0}}, "ground_state": {"method": "r²SCAN+rVV10", "program": "our DFT code", "energy_above_hull_meV_per_atom": 54, "magnetic_order": "none"}, "run_times": {"this_property": ["Our DFT code, r²SCAN+rVV10 single point with Bader charges (12 atoms, 120 k-points): 8 s on 16 vCPUs (AMD EPYC)."]}}